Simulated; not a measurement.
{"formula": "Cu4CoS4", "space_group": "I-42m", "property": "orbital make-up of the electronic states", "method": {"name": "r²SCAN, with Löwdin's projections of the states", "program": "our DFT code", "known_error": "In our tests on 61 crystals, our DFT code and VASP agreed within 0.05 eV on a centre and 1 point on a share nine times in ten, but another choice of orbitals often changes a share by 10 to 60% of itself, and typically moves a centre by 0.1 eV, or by 0.3 for an early metal's d and 0.7 for a metal's p."}, "notes": ["Our DFT code projects the states on free atoms' orbitals, made orthogonal by Löwdin's method, and our own script averages over energy, so counts and shares are approximate.", "A shell's centre is the mean energy of the middle 80% of its filled states, over all its element's atoms, and its marks are the means around their 10% and 90% points. Its count includes its share of the bonds, so a formally empty shell has one too.", "Energies are from the Fermi level, and states are counted down to −12 eV, or −17 for S 3p. A shell may have gaps between its marks, so its centre is a mean and needn't be a level. Weight in a distant band can pull a mark far out, and the centre too.", "Densities of states are of both spins, and are converged to about 5%, except beside narrow peaks and in dips. Those at the Fermi level are averaged over about 0.1 eV, so beside a steep edge they take in its tail.", "The rest of the states lies in shells that aren't named, such as most elements' outer s, or in no orbital, as between the atoms. Most metals' empty p shells aren't projected on, so their neighbours' counts and shares take in part of that weight.", "The remaining notes are on the crystal's structure and ground state.", "r²SCAN can give a metal moments that are too large, or that the real one lacks, and can choose the wrong order."], "caution": "The crystal's structure or ground state is in some doubt; see the notes after the results.", "structure": {"cell": {"a": 5.27, "c": 10.622}, "sites": [["Cu", "4c", 0, 0.5, 0], ["Cu", "4e", 0, 0, 0.2486], ["Co", "2a", 0, 0, 0], ["S", "8i", 0.2494, 0.2494, 0.1246]], "relaxed_in": "r²SCAN", "starting_structure": "a calculated one from the Alexandria database"}, "values": {"filled_shells": {"Cu 3d": {"electrons_per_atom": 9.6, "centre_eV": -2.79, "lower_mark_eV": -4.8, "upper_mark_eV": -1.4}, "Co 3d": {"electrons_per_atom": 7.6, "centre_eV": -3.35, "lower_mark_eV": -5.8, "upper_mark_eV": -1.0}, "S 3p": {"electrons_per_atom": 4.9, "centre_eV": -4.39, "lower_mark_eV": -6.4, "upper_mark_eV": -0.9}}, "states_at_the_fermi_level_per_eV_per_atom": 0.12, "mean_states_per_eV_per_atom_in_ranges_from_the_fermi_level": {"−1.5 to 0 eV": 0.72, "−0.3 to 0 eV": 0.19, "0 to 0.3 eV": 0.59, "0 to 1.5 eV": 0.37}, "shares_at_the_fermi_level_percent": {"Co 3d": 39, "S 3p": 34, "Cu 3d": 20, "the rest": 6}, "states_at_the_fermi_level_per_eV_per_atom_of_its_element": {"Cu 3d": 0.054, "Co 3d": 0.41, "S 3p": 0.09}}, "ground_state": {"method": "r²SCAN", "program": "our DFT code", "energy_above_hull_meV_per_atom": 36, "magnetic_order": "antiferromagnetic"}, "notes_on_the_results": {"notes": ["Within 1.5 eV of the Fermi level the density of states, per eV and atom and averaged over about 0.1 eV, is highest (1.24) at the lower end of that range. Within 1.5 eV of the Fermi level it is lowest (0.000) at the upper end of that range.", "The remaining notes are on the crystal's structure and ground state.", "In its magnetic order, a distortion strains the crystal by up to 0.4% and shifts atoms by up to 0.01 Å, which is averaged out in the structure that is given.", "The ground state's bands, in r²SCAN, touch or overlap only slightly, and that functional can close a real gap."]}, "run_times": {"this_property": ["Our DFT code, r²SCAN single point with density of states (18 atoms, 8×8×8 k-mesh, 14×14×14 k-mesh for the density of states, spin-polarised): 12 min on 16 vCPUs (AMD EPYC)."]}}